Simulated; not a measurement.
{"formula": "PbAlIrO6", "space_group": "P-31c", "property": "orbital make-up of the electronic states", "method": {"name": "r²SCAN, with Löwdin's projections of the states", "program": "our DFT code", "known_error": "In our tests on 61 crystals, our DFT code and VASP agreed within 0.05 eV on a centre and 1 point on a share nine times in ten, but another choice of orbitals often changes a share by 10 to 60% of itself, and typically moves a centre by 0.1 eV, or by 0.3 for an early metal's d and 0.7 for a metal's p."}, "notes": ["Our DFT code projects the states on free atoms' orbitals, made orthogonal by Löwdin's method, and our own script averages over energy, so counts and shares are approximate.", "A shell's centre is the mean energy of the middle 80% of its filled states, over all its element's atoms, and its marks are the means around their 10% and 90% points. Its count includes its share of the bonds, so a formally empty shell has one too.", "What a shell has below the lowest energy that is counted, as in the 2s bands of N, O and F, is left out, so its count can be short.", "Energies are from the Fermi level, and states are counted down to −12 eV, or −17 for Pb 6s. A shell may have gaps between its marks, so its centre is a mean and needn't be a level. Weight in a distant band can pull a mark far out, and the centre too.", "Densities of states are of both spins, and are converged to about 5%, except beside narrow peaks and in dips. Those at the Fermi level are averaged over about 0.1 eV, so beside a steep edge they take in its tail.", "The rest of the states lies in shells that aren't named, such as most elements' outer s, or in no orbital, as between the atoms. Most metals' empty p shells aren't projected on, so their neighbours' counts and shares take in part of that weight.", "These states are calculated without spin–orbit coupling, which would split Ir 5d and Pb 6p.", "The remaining notes are on the crystal's structure and ground state.", "Without a U, r²SCAN can turn an insulating oxide or halide with moments into a metal.", "The magnetic orders were compared without spin–orbit coupling, which is strong on Ir, and can change which is lowest.", "r²SCAN can give a metal moments that are too large, or that the real one lacks, and can choose the wrong order."], "caution": "The crystal's structure or ground state is in some doubt; see the notes after the results.", "values": {"filled_shells": {"Pb 6s": {"electrons_per_atom": 1.1, "centre_eV": -7.82, "lower_mark_eV": -9.3, "upper_mark_eV": -2.2}, "Pb 6p": {"electrons_per_atom": 0.9, "centre_eV": -5.15, "lower_mark_eV": -7.4, "upper_mark_eV": -2.2}, "Al 3p": {"electrons_per_atom": 0.6, "centre_eV": -5.19, "lower_mark_eV": -7.4, "upper_mark_eV": -2.1}, "Ir 5d": {"electrons_per_atom": 6.3, "centre_eV": -4.62, "lower_mark_eV": -7.5, "upper_mark_eV": -0.6}, "O 2p": {"electrons_per_atom": 4.9, "centre_eV": -4.07, "lower_mark_eV": -7.2, "upper_mark_eV": -1.7}}, "states_at_the_fermi_level_per_eV_per_atom": 0.085, "mean_states_per_eV_per_atom_in_ranges_from_the_fermi_level": {"−1.5 to 0 eV": 0.29, "−0.3 to 0 eV": 0.12, "0 to 0.3 eV": 0.33, "0 to 1.5 eV": 0.25}, "shares_at_the_fermi_level_percent": {"Ir 5d": 52, "O 2p": 36, "Pb 6s": 4, "Pb 6p": 1, "Al 3p": 1, "the rest": 5}, "states_at_the_fermi_level_per_eV_per_atom_of_its_element": {"Pb 6s": 0.033, "Pb 6p": 0.011, "Al 3p": 0.009, "Ir 5d": 0.4, "O 2p": 0.046}}, "structure": {"cell": {"a": 5.049, "c": 9.251}, "sites": [["Pb", "2b", 0, 0, 0], ["Al", "2c", "1/3", "2/3", 0.25], ["Ir", "2d", "2/3", "1/3", 0.25], ["O", "12i", 0.0071, 0.3683, 0.1374]], "relaxed_in": "r²SCAN", "starting_structure": "a calculated one from the Alexandria database"}, "ground_state": {"method": "r²SCAN", "program": "our DFT code", "energy_above_hull_meV_per_atom": 56, "magnetic_order": "antiferromagnetic"}, "notes_on_the_results": {"notes": ["Within 1.5 eV of the Fermi level the density of states, per eV and atom and averaged over about 0.1 eV, is highest (0.62) at +0.30 eV. It stays above half of that from +0.18 to +0.53 eV. Within 1.5 eV of the Fermi level it is lowest (0.021) at +0.75 eV.", "The remaining notes are on the crystal's structure and ground state.", "The Ir ions lie on a symmetry axis and, by a rough count from the net moment, may have their d level partly filled, and no run started from a Jahn–Teller distortion that alternates from ion to ion. So r²SCAN could have missed a gap that needs such a distortion, or an order of the orbitals or charges.", "Spin–orbit coupling takes the ground state's density of states at the Fermi level from 0.08 to 0.11 per eV per atom."]}, "run_times": {"this_property": ["Our DFT code, r²SCAN single point with density of states (18 atoms, 256 k-points, 1,575-point k-mesh for the density of states, spin-polarised): 1.7 min on 16 vCPUs (Intel Xeon)."]}}